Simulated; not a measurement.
{"conductor": "Ir (fcc)", "grain_boundary": "asymmetric 52.2° boundary (3 -4 0)/(2 -11 10) (Σ75)", "guest": "O", "series": ["One O atom in each repeat of the asymmetric 52.2° boundary (3 -4 0)/(2 -11 10) (Σ75) of Ir (fcc)"], "method_of_the_energies": "Plane-wave PAW DFT in our DFT code, at 0 K, without vibrations or spin–orbit coupling. The periodic cell has 241 atoms, and two boundaries about 16 Å apart, which an inversion makes alike. r²SCAN relaxed its atoms (to 0.015 eV/Å, on a coarser mesh, and without the program's test for saddles) and its third vector. The energies are single points on a mesh of 18 k-points in the whole zone, in a single layer along the normal, with a Gaussian smearing of 0.15 eV extrapolated to none, and with the search for lower electronic states on. Those in PBEsol and RPBE are on r²SCAN's structures, scaled evenly to each method's own bulk volume. The plane waves fade out smoothly around 570 eV in r²SCAN, 510 eV in PBEsol and 510 eV in RPBE. The segregation energy is the cost of moving the guest to the boundary from the perfect crystal, so a negative one favours the boundary. In the perfect crystal the guest has the lowest of 4 forms that r²SCAN relaxed, in holes that a learned potential proposed or in an atom's place. That cell is fixed, and has 144 sites and 70 k-points. Any of the host's atoms that are gained or lost count at the bulk's energy. The clean boundary has the same cutoffs and k-points.", "method_of_the_resistance": "Landauer transmission at zero bias between two semi-infinite perfect crystals, from plane-wave PAW DFT in our DFT code, in r²SCAN, PBEsol, LAK (the meta-GGA of Lebeda, Aschebrock and Kümmel) and PBEsol+SOC (with spin–orbit coupling), all on one structure. The junction's potential comes from a slab of 355 atoms, with about 15 Å or more of each crystal, k-points that span 38 Å or more, a Gaussian smearing of 0.1 eV and no search for lower electronic states. Each crystal's potential comes from a bulk run of its own. The plane waves fade out smoothly around 570 eV in r²SCAN, 510 eV in PBEsol, 570 eV in LAK and 510 eV in PBEsol+SOC. The conductance per area, G, is averaged over the electrons' energies at 300 K, with the atoms at rest, and is summed over 42 inequivalent k-points in r²SCAN, on a fixed mesh of 10×8. With G₁ and G₂ the perfect crystals' ballistic conductances, the specific resistance is 1/G − (1/G₁ + 1/G₂)/2, a formula that takes the arriving electrons' directions to be randomised. 1 fΩ m² is 10⁻¹⁵ Ω m². The junction is one boundary of the periodic cell, cut midway to the next on each side, and not relaxed again. The program's second, refined self-consistent run was left out.", "structure_found_by": "The clean boundary is the lowest that r²SCAN relaxed after a search on learned potentials. The learned potential PET-MAD relaxed one O atom in each of 183 of the boundary's holes, which gave 132 unlike sites that lie within 4 Å of its plane and beside a disturbed atom. This series takes that potential's three lowest, and others spread evenly over its ranks. This one was number 3 from the lowest, and r²SCAN relaxed it, with no annealing. The guests repeat with the cell.", "tests": "For three lone O and C atoms at such boundaries in Ru and Cu, finer meshes at the boundary changed the segregation energy by at most 0.025 eV (2.5%). A finer sum over k-points, with 15 Å of each crystal in place of 11, changed the added resistance by at most 3% of itself. Thicker grains weren't tested with a guest. Without one, grains about 1.7 times as thick changed the resistance by 7% in MoSi2, by 4% in Cu and by under 2% in seven other conductors. On 15 ordered grain boundaries in 11 conductors, 25 Å of each crystal in the slab changed the resistance by at most 0.5%. As a second code, SIESTA with TBtrans repeated 21 of our smaller general boundaries and faults in PBEsol, on the same structures and by the same formula. Of those, 9 had guests, and all were drawn at random. Our DFT code's whole resistance differed from SIESTA's by a median 0.9%, and by at most 19%.", "lab_check": "We found no usable measurement of what a known amount of an impurity adds to a boundary's resistance. On elemental metals' clean boundaries this method missed its lab check, as in earlier studies, since real polycrystals resisted up to several times as much. These energies haven't been compared with measurements.", "geometry": {"chosen": "At random, from the boundaries with unlike planes on the two sides that fit a small periodic cell, are turned by over 15° and lie over 10° from a symmetric one, leaving out those near Σ3 to Σ11. It stands for a general boundary, but isn't a draw from a real film's.", "lower grain": {"plane": "(3 -4 0)", "along_x": "[4 3 1]"}, "upper grain": {"plane": "(2 -11 10)", "along_x": "[5 0 -1]"}, "disorientation_deg": 52.2, "that_smallest_equivalent_rotation's_axis_from_the_boundary's_normal_deg": 90, "sigma": 75, "largest_strain_of_either_grain_in_the_plane_percent": 0.0, "r²SCAN_lattice_constants_A": [3.845, 3.845, 3.845]}, "guests_per_nm2": 0.9, "segregation_energy_eV": {"r²SCAN": -1.77, "PBEsol": -1.82, "RPBE": -1.53}, "resistance": {"r²SCAN": {"specific_resistance_fOhm_m2": 0.658, "conductance_per_fOhm_m2": 0.8683, "perfect_crystal's_ballistic_conductance_per_fOhm_m2": {"lower grain": 2.04, "upper grain": 2.01}, "percent_of_channels_reflected": {"lower grain": 57.4, "upper grain": 56.8}, "percent_that_must_reflect_for_want_of_a_channel_at_the_same_wavevector_of_this_cell": {"lower grain": 4.0, "upper grain": 3.0}, "change_in_the_resistance_on_every_other_k_point_percent": -0.1}, "PBEsol": {"specific_resistance_fOhm_m2": 0.64, "conductance_per_fOhm_m2": 0.8852, "perfect_crystal's_ballistic_conductance_per_fOhm_m2": {"lower grain": 2.06, "upper grain": 2.03}, "percent_of_channels_reflected": {"lower grain": 57.0, "upper grain": 56.4}, "percent_that_must_reflect_for_want_of_a_channel_at_the_same_wavevector_of_this_cell": {"lower grain": 4.0, "upper grain": 3.0}, "change_in_the_resistance_on_every_other_k_point_percent": 0.3}, "LAK": {"specific_resistance_fOhm_m2": 0.693, "conductance_per_fOhm_m2": 0.8366, "perfect_crystal's_ballistic_conductance_per_fOhm_m2": {"lower grain": 2.01, "upper grain": 1.97}, "percent_of_channels_reflected": {"lower grain": 58.3, "upper grain": 57.6}, "percent_that_must_reflect_for_want_of_a_channel_at_the_same_wavevector_of_this_cell": {"lower grain": 4.0, "upper grain": 3.0}, "change_in_the_resistance_on_every_other_k_point_percent": -0.3}, "PBEsol+SOC": {"specific_resistance_fOhm_m2": 0.678, "conductance_per_fOhm_m2": 0.8371, "perfect_crystal's_ballistic_conductance_per_fOhm_m2": {"lower grain": 1.95, "upper grain": 1.92}, "percent_of_channels_reflected": {"lower grain": 57.0, "upper grain": 56.5}, "percent_that_must_reflect_for_want_of_a_channel_at_the_same_wavevector_of_this_cell": {"lower grain": 4.0, "upper grain": 3.0}, "change_in_the_resistance_on_every_other_k_point_percent": 0.3}}, "its_range_across_methods_as_percent_of_their_mean": 7.8, "resistivity_that_one_such_boundary_across_a_line_every_10_nm_would_add_uOhm_cm": {"r²SCAN": 6.58, "PBEsol": 6.4, "LAK": 6.93, "PBEsol+SOC": 6.78}, "the_clean_boundary": {"r²SCAN_energy_J_m2": 1.83, "specific_resistance_fOhm_m2": {"r²SCAN": 0.587, "PBEsol": 0.573, "LAK": 0.616, "PBEsol+SOC": 0.612}}, "added_resistance": {"fOhm_m2": {"r²SCAN": 0.071, "PBEsol": 0.068, "LAK": 0.077, "PBEsol+SOC": 0.066}, "as_percent_of_the_clean": {"r²SCAN": 12.1, "PBEsol": 11.9, "LAK": 12.5, "PBEsol+SOC": 10.8}, "agreement": "Every method has the resistance rise.", "fOhm_m2_on_every_other_k_point": {"r²SCAN": 0.07, "PBEsol": 0.068, "LAK": 0.074, "PBEsol+SOC": 0.069}}, "the_boundary": {"about": "In r²SCAN, against the perfect crystal with as many atoms. An atom is disturbed if its dozen or so nearest neighbours lie, as a root mean square, over 0.27 Å from their places on either side. Those counts, the distances and the holes are of the host's atoms alone. A guest's neighbours reach to 1.25 times its shortest bond to another element, allowing for the atoms' sizes.", "guests": [{"height_over_the_boundary's_plane_A": 0.9, "neighbours_A": [["Ir", 2.04], ["Ir", 2.04], ["Ir", 2.05], ["Ir", 2.11]], "Voronoi_volume_A3": 12.6, "Bader_charge_e": -0.92}], "the_guest_in_the_bulk": {"sort": "in an atom's place", "neighbours_A": [["Ir", 1.98], ["Ir", 1.98], ["Ir", 1.98]], "Voronoi_volume_A3": 13.6, "Bader_charge_e": -0.85}, "farthest_that_a_host_atom_moved_A": 0.55, "with_the_guests": {"repeat's_area_A2": 110.9, "excess_volume_A3_per_A2": 0.41, "disturbed_atoms_per_nm2": 37.0, "thickness_of_their_layer_A": 7.8, "change_in_pairs_within_3.28_A_per_nm2": {"Ir–Ir": -26.2}, "shortest_distances_A": {"Ir–Ir": {"here": 2.49, "in_the_bulk": 2.72}}, "roomiest_hole's_distance_to_its_atoms_A": {"here": 2.23, "in_the_bulk": 1.92}}, "clean": {"repeat's_area_A2": 110.9, "excess_volume_A3_per_A2": 0.33, "disturbed_atoms_per_nm2": 36.1, "thickness_of_their_layer_A": 7.7, "change_in_pairs_within_3.28_A_per_nm2": {"Ir–Ir": -25.3}, "shortest_distances_A": {"Ir–Ir": {"here": 2.49, "in_the_bulk": 2.72}}, "roomiest_hole's_distance_to_its_atoms_A": {"here": 2.28, "in_the_bulk": 1.92}}}, "structure": {"repeat_in_the_plane_A": [[9.8028, 0.0, 0.0], [2.2622, 11.3109, 0.0]], "lower_crystal": {"fills_the_heights_below_A": 0.0, "vectors_A": [[0.7541, 3.7703, 0.0], [-9.0487, 3.7703, 0.0], [-2.6392, 0.5278, 0.3845]], "atoms_A": [["Ir", 2.828, 7.277, -0.192]]}, "atoms_between_A": [["Ir", 9.23, 4.029, 0.165], ["Ir", 8.484, 0.265, 0.186], ["Ir", 10.001, 7.813, 0.191], ["Ir", 5.839, 0.793, 0.572], ["Ir", 7.35, 8.324, 0.572], ["Ir", 6.603, 4.569, 0.577], ["Ir", 4.716, 8.861, 0.95], ["Ir", 3.201, 1.322, 0.957], ["Ir", 3.949, 5.093, 0.961], ["Ir", 2.068, 9.397, 1.334], ["Ir", 1.312, 5.617, 1.336], ["Ir", 0.565, 1.845, 1.361], ["Ir", 8.499, 6.16, 1.718], ["Ir", 9.228, 9.918, 1.733], ["Ir", 7.732, 2.359, 1.737], ["Ir", 5.085, 2.912, 2.101], ["Ir", 6.585, 10.453, 2.109], ["Ir", 5.856, 6.673, 2.112], ["Ir", 3.187, 7.212, 2.494], ["Ir", 2.442, 3.425, 2.505], ["Ir", 3.946, 10.967, 2.514], ["Ir", 9.609, 3.956, 2.836], ["Ir", 8.854, 0.174, 2.877], ["Ir", 10.373, 7.767, 2.884], ["Ir", 7.009, 4.487, 3.234], ["Ir", 6.224, 0.691, 3.28], ["Ir", 7.744, 8.246, 3.285], ["Ir", 5.063, 8.764, 3.62], ["Ir", 4.335, 5.041, 3.628], ["Ir", 3.548, 1.258, 3.726], ["Ir", 1.69, 5.564, 4.042], ["Ir", 2.454, 9.348, 4.042], ["Ir", 0.935, 1.722, 4.065], ["Ir", 8.903, 6.056, 4.405], ["Ir", 8.071, 2.233, 4.437], ["Ir", 9.612, 9.861, 4.478], ["Ir", 5.484, 2.883, 4.719], ["Ir", 6.956, 10.293, 4.764], ["Ir", 6.259, 6.558, 4.779], ["Ir", 2.779, 3.443, 5.125], ["Ir", 3.612, 7.099, 5.173], ["Ir", 4.344, 10.9, 5.256], ["Ir", 9.947, 3.815, 5.45], ["Ir", 10.841, 7.669, 5.534], ["Ir", 6.29, 0.697, 5.881], ["Ir", 7.386, 4.399, 5.914], ["Ir", 8.18, 8.195, 6.051], ["Ir", 5.515, 8.567, 6.195], ["Ir", 4.74, 4.888, 6.297], ["Ir", 9.554, 1.409, 6.482], ["Ir", 2.25, 9.875, 6.572], ["Ir", 4.091, 1.948, 6.641], ["Ir", 9.434, 5.86, 7.018], ["Ir", 2.28, 5.71, 7.024], ["Ir", 6.184, 10.78, 7.232], ["Ir", 6.688, 6.456, 7.372], ["Ir", 7.336, 2.461, 7.597], ["Ir", 10.019, 11.092, 7.674], ["Ir", 1.011, 3.541, 7.823], ["Ir", 10.206, 8.414, 7.883], ["O", 2.405, 2.043, 7.899], ["Ir", 1.511, 0.211, 7.993], ["Ir", 4.212, 8.991, 8.325], ["Ir", 4.439, 6.307, 8.471], ["Ir", 5.043, 3.565, 8.546], ["Ir", 5.463, 0.93, 8.693], ["Ir", 8.012, 9.543, 8.728], ["Ir", 8.737, 4.217, 9.112], ["Ir", 9.222, 1.51, 9.127], ["Ir", 8.439, 6.917, 9.134], ["Ir", 1.999, 10.052, 9.336], ["Ir", 2.324, 7.394, 9.414], ["Ir", 2.664, 4.752, 9.536], ["Ir", 3.188, 2.092, 9.78], ["Ir", 5.786, 10.648, 9.822], ["Ir", 6.108, 7.942, 9.887], ["Ir", 6.48, 5.318, 10.003], ["Ir", 6.92, 2.629, 10.204], ["Ir", 9.565, 11.193, 10.344], ["Ir", 9.918, 8.527, 10.531], ["Ir", 10.285, 5.843, 10.651], ["Ir", 0.856, 3.16, 10.688], ["Ir", 1.246, 0.468, 10.805], ["Ir", 3.894, 9.069, 10.993], ["Ir", 4.234, 6.391, 11.139], ["Ir", 4.636, 3.726, 11.219], ["Ir", 5.017, 1.002, 11.366], ["Ir", 7.637, 9.632, 11.487], ["Ir", 8.026, 6.952, 11.688], ["Ir", 8.381, 4.267, 11.75], ["Ir", 8.779, 1.559, 11.859], ["Ir", 11.43, 10.192, 12.026], ["Ir", 1.997, 7.503, 12.152], ["Ir", 2.377, 4.809, 12.263], ["Ir", 2.736, 2.124, 12.377], ["Ir", 5.379, 10.731, 12.521], ["Ir", 5.763, 8.049, 12.657], ["Ir", 6.137, 5.366, 12.78], ["Ir", 6.515, 2.675, 12.896], ["Ir", 9.159, 11.294, 13.026], ["Ir", 9.53, 8.616, 13.188], ["Ir", 9.911, 5.912, 13.315], ["Ir", 10.288, 3.224, 13.41], ["Ir", 0.876, 0.544, 13.541], ["Ir", 3.506, 9.164, 13.681], ["Ir", 3.875, 6.471, 13.808], ["Ir", 4.262, 3.775, 13.929], ["Ir", 4.639, 1.087, 14.048], ["Ir", 7.273, 9.712, 14.187], ["Ir", 7.651, 7.03, 14.34], ["Ir", 8.026, 4.333, 14.428], ["Ir", 8.4, 1.639, 14.562], ["Ir", 11.053, 10.267, 14.704], ["Ir", 1.626, 7.581, 14.831], ["Ir", 1.999, 4.887, 14.95], ["Ir", 2.374, 2.197, 15.079], ["Ir", 5.014, 10.818, 15.222], ["Ir", 5.392, 8.129, 15.347], ["Ir", 5.767, 5.436, 15.47], ["Ir", 6.146, 2.745, 15.59], ["Ir", 6.522, 0.059, 15.726]], "upper_crystal": {"fills_the_heights_above_A": 15.79, "vectors_A": [[9.8028, 0.0, 0.0], [2.2622, 11.3109, 0.0], [0.377, -2.6895, 0.1282]], "atoms_A": [["Ir", 6.522, 0.059, 15.726]]}}, "run_times": ["relaxations of the guest in the boundary's holes, on the learned potential PET-MAD (241 atoms): 737 s on 32 vCPUs (Intel Xeon).", "r²SCAN relaxation of the boundary with its guest, in our DFT code (241 atoms): 844 s on 32 vCPUs (Intel Xeon).", "r²SCAN relaxation of the clean boundary, in our DFT code (239 atoms): 13 s on one H200.", "relaxations of the guest in the perfect crystal's holes, on the learned potential PET-MAD (145 atoms): 149 s on 32 vCPUs (AMD EPYC).", "r²SCAN relaxation of the guest in the perfect crystal, in our DFT code, 4 runs (144 to 145 atoms): 18 to 30 s each on one H200.", "r²SCAN single point of the perfect supercell, in our DFT code, 2 runs (144 atoms): 12 to 70 s each on one H200.", "r²SCAN single point of the guest in the perfect crystal, in our DFT code (144 atoms): 111 s on one H200.", "PBEsol relaxation of the bulk, in our DFT code (1 atoms): 6 s on 16 vCPUs (AMD EPYC).", "PBEsol single point of the guest in the perfect crystal, in our DFT code (144 atoms): 69 s on one H200.", "PBEsol single point of the perfect supercell, in our DFT code (144 atoms): 47 s on one H200.", "RPBE relaxation of the bulk, in our DFT code (1 atoms): 9 s on 16 vCPUs (AMD EPYC).", "RPBE single point of the guest in the perfect crystal, in our DFT code (144 atoms): 69 s on one H200.", "RPBE single point of the perfect supercell, in our DFT code (144 atoms): 40 s on one H200.", "r²SCAN single point of the bicrystal with its guests, in our DFT code (241 atoms): 96 s on one H100.", "r²SCAN single points of the grains' perfect crystals, in our DFT code (1 atoms): 13 s on one H200.", "PBEsol single point of the bicrystal with its guests, in our DFT code (241 atoms): 49 s on one H100.", "PBEsol single points of the grains' perfect crystals, in our DFT code (1 atoms): 9 s on one H200.", "RPBE single point of the bicrystal with its guests, in our DFT code (241 atoms): 51 s on one H100.", "RPBE single points of the grains' perfect crystals, in our DFT code (1 atoms): 13 s on one H200.", "r²SCAN single point of the bicrystal, in our DFT code (239 atoms): 85 s on one H200.", "PBEsol single point of the bicrystal, in our DFT code (239 atoms): 45 s on one H200.", "RPBE single point of the bicrystal, in our DFT code (239 atoms): 49 s on one H200.", "r²SCAN transmission in our DFT code (355 atoms): 487 s on one H100.", "PBEsol transmission in our DFT code (355 atoms): 318 s on one H100.", "LAK transmission in our DFT code (355 atoms): 571 s on one H100.", "transmission in our DFT code, with no result as it ran out of memory: 230 s on one H100.", "PBEsol+SOC transmission in our DFT code, in which at least one calculation stopped for want of memory, 2 runs: 6 to 1,427 s each on 32 vCPUs (Intel Xeon).", "PBEsol+SOC transmission in our DFT code, 2 runs (354 to 355 atoms): 4,634 to 7,977 s each on one H100.", "r²SCAN transmission in our DFT code (354 atoms): 348 s on one H200.", "PBEsol transmission in our DFT code (354 atoms): 281 s on one H200.", "LAK transmission in our DFT code (354 atoms): 348 s on one H200.", "transmission in our DFT code, with no result as it ran out of memory: 138 s on one H200.", "r²SCAN relaxation of the boundary with its guests taken out again, in our DFT code (239 atoms): 587 s on 32 vCPUs (Intel Xeon)."]}